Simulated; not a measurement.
{"material": "AlN with Ga on 83.3% of the cation sites, stress-free", "wanted": "its permittivity, stiffness and piezoelectric constants", "series": ["AlN with n Ga on cation sites, in a cell of 48 formula units, stress-free: the number n changes"], "method": "Plane-wave PAW DFT in our DFT code, at 0 K, in a neutral periodic cell of 48 formula units, Ga40Al8N48, with a smooth cutoff centred at 570 eV (510 in HSE06). Structures were searched with the learned potential PET-MAD, and relaxed on the forces of r²SCAN+rVV10. The cations are in one fixed quasi-random arrangement. The cell's a and c are relaxed, and it keeps its hexagonal shape. Values in r²SCAN, PBEsol, LDA and HSE06 are each relaxed again in that functional, on its own lattice. Gaps are between the last filled and the first empty level on four k-points that include Γ, after a search for lower electronic states. Optical permittivities and Born charges are by perturbation theory, on k-points that our DFT code refines. The ions' harmonic response, the stiffness and the Berry phases are by finite differences on the k-point (¼, ¼, ¼), and in HSE06 on those four points.", "definitions": "Permittivities are relative and at fixed strain, stiffnesses are at fixed field, and piezoelectric constants are the proper ones. All are those of one domain, with no part from moving walls, hopping defects or a change of phase. Axis 3 is c, from a cation to the anion that it bonds along c, and the tensors are averaged about it. d33f = e33/C33 and e31f = e31 − e33·C13/C33 are a clamped film's, kt² = e33²/(e33² + ε₀·ε33·C33), and the sound speed is the longitudinal one at open circuit. The effective polar frequency is that at which one vibration with all the Born charges' strength would give the ions' part of the permittivity. The shifts are means along axis 3, for a field or a strain along it, and linearity is tested only there. Coordinations are Hoppe's effective ones.", "known_errors": ["Mean errors of r²SCAN+rVV10 against measurements at room temperature, with marks that were set beforehand: undoped wurtzites' stiffness, 5% on 15 values (mark 10%); undoped wurtzites' piezoelectric constants, 17% on 6 values (mark 20%); undoped wurtzites' static permittivity, 8% on 5 values (mark 15%); AlScN's stiffness, 5% on 14 values (mark 10%) and 8% on 6 changes with doping (mark 50%); AlScN's piezoelectric constants e, 10% on 11 values (mark 20%) and 22% on 2 changes with doping (mark 50%); AlScN's piezoelectric constants d, 13% on 7 values (mark 30%); d33 in wurtzite alloys other than AlScN, 57% on 4 values (mark 30%), which misses; their gain in d33, 37% on 6 changes with doping (mark 50%); AlN alloys' coupling, 36% on 7 values (mark 30%) and 65% on 2 changes with doping (mark 50%), which misses; AlN alloys' sound speed, 6% on 5 values (mark 7%) and 20% on 3 changes with doping (mark 50%); AlN alloys' static permittivity, 19% on 8 values (mark 20%); wurtzites' optical permittivity, 12% on 11 values (mark 10%) and 37% on 5 changes with doping (mark 50%), which misses.", "For AlN and its alloys alone, the sizes were off by these amounts: static permittivity −35 to +15% (9 values); constants e −13 to +24% (14 values); constants d −22 to +28% (9 values); coupling −4 to +94% (7 values); stiffness −16 to +14% (19 values); optical permittivity −6 to −3% (3 values).", "Most alloys' measured values are films' or resonators', and laboratories differ by up to about half, so that error may not all be the method's. Strained films, GaN's piezoelectric constants and hosts other than AlN, GaN and ZnO weren't checked against measurements.", "Against denser k-meshes, in three alloys, the semilocal permittivities, stiffnesses and e33 moved by 0.2% at most, and the shears' e by under 2%.", "In 8 polar cells VASP, along our DFT code's patterns of shifts, differed on average by 12.6% in the ions' part of ε33, 1.2% in e33 and 0.3% in C33.", "In 12 nitride alloys, the standard deviation between two or three quasi-random arrangements was 0 to 8% in e33, 1 to 12% in d33f and 0 to 5% in ε33."], "phases": {"wurtzite": {"static_permittivity_33": {"r²SCAN+rVV10": 10.23, "r²SCAN": 10.31, "PBEsol": 10.86, "LDA": 10.42, "HSE06": 10.04}, "static_permittivity_11": {"r²SCAN+rVV10": 9.21, "r²SCAN": 9.27, "PBEsol": 9.76, "LDA": 9.41, "HSE06": 8.99}, "optical_permittivity_33": {"r²SCAN+rVV10": 5.31, "r²SCAN": 5.3, "PBEsol": 5.76, "LDA": 5.58, "HSE06": 5.05}, "optical_permittivity_11": {"r²SCAN+rVV10": 5.15, "r²SCAN": 5.14, "PBEsol": 5.57, "LDA": 5.41, "HSE06": 4.91}, "e33_C_per_m2": {"r²SCAN+rVV10": 0.87, "r²SCAN": 0.81, "PBEsol": 0.84, "LDA": 0.91, "HSE06": 0.87}, "e31_C_per_m2": {"r²SCAN+rVV10": -0.47, "r²SCAN": -0.43, "PBEsol": -0.46, "LDA": -0.5, "HSE06": -0.44}, "e15_C_per_m2": {"r²SCAN+rVV10": -0.32, "r²SCAN": -0.3, "PBEsol": -0.31, "LDA": -0.34, "HSE06": -0.31}, "d33_pm_per_V": {"r²SCAN+rVV10": 2.9, "r²SCAN": 2.7, "PBEsol": 3.0, "LDA": 3.0, "HSE06": 2.9}, "d31_pm_per_V": {"r²SCAN+rVV10": -1.5, "r²SCAN": -1.4, "PBEsol": -1.6, "LDA": -1.6, "HSE06": -1.4}, "d15_pm_per_V": {"r²SCAN+rVV10": -3.2, "r²SCAN": -3.0, "PBEsol": -3.4, "LDA": -3.5, "HSE06": -3.0}, "d33f_pm_per_V": {"r²SCAN+rVV10": 2.15, "r²SCAN": 2.02, "PBEsol": 2.21, "LDA": 2.22, "HSE06": 2.15}, "e31f_C_per_m2": {"r²SCAN+rVV10": -0.68, "r²SCAN": -0.63, "PBEsol": -0.67, "LDA": -0.72, "HSE06": -0.66}, "thickness_coupling_kt2_percent": {"r²SCAN+rVV10": 2.0, "r²SCAN": 1.8, "PBEsol": 1.9, "LDA": 2.1, "HSE06": 2.1}, "C33_GPa": {"r²SCAN+rVV10": 405, "r²SCAN": 401, "PBEsol": 382, "LDA": 408, "HSE06": 403}, "C11_GPa": {"r²SCAN+rVV10": 371, "r²SCAN": 368, "PBEsol": 349, "LDA": 370, "HSE06": 373}, "C12_GPa": {"r²SCAN+rVV10": 137, "r²SCAN": 133, "PBEsol": 129, "LDA": 139, "HSE06": 135}, "C13_GPa": {"r²SCAN+rVV10": 99, "r²SCAN": 96, "PBEsol": 95, "LDA": 102, "HSE06": 99}, "C44_GPa": {"r²SCAN+rVV10": 100, "r²SCAN": 101, "PBEsol": 94, "LDA": 98, "HSE06": 103}, "sound_speed_along_c_km_per_s": {"r²SCAN+rVV10": 8.52, "r²SCAN": 8.49, "PBEsol": 8.29, "LDA": 8.46, "HSE06": 8.51}, "gap_eV": {"r²SCAN+rVV10": 2.75, "r²SCAN": 2.74, "PBEsol": 2.23, "LDA": 2.47, "HSE06": 3.6}, "lattice_constants_A": {"r²SCAN+rVV10": [3.164, 5.145], "r²SCAN": [3.17, 5.155], "PBEsol": [3.17, 5.157], "LDA": [3.141, 5.113], "HSE06": [3.17, 5.147]}, "what_explains_them_in_r²SCAN+rVV10": {"c_over_a": 1.626, "mean_u": 0.3772, "least_and_most_buckling_of_a_column_A": [0.61, 0.66], "volume_per_cation_site_A3": 22.3, "density_g_per_cm3": 5.705, "by_element": {"Ga": {"coordination": 4.0, "bond_A": 1.943, "bader_charge_e": 1.67, "born_charge_11_33_e": [2.62, 2.75], "shift_against_N_pm_per_MV_per_cm": 0.23, "shift_against_N_pm_per_percent_of_strain": 0.87}, "Al": {"coordination": 4.0, "bond_A": 1.893, "bader_charge_e": 2.5, "born_charge_11_33_e": [2.59, 2.72], "shift_against_N_pm_per_MV_per_cm": 0.2, "shift_against_N_pm_per_percent_of_strain": 0.77}, "N": {"coordination": 4.0, "bond_A": 1.934, "bader_charge_e": -1.81, "born_charge_11_33_e": [-2.61, -2.74]}}, "effective_polar_frequency_11_33_per_cm": [575, 549], "ions'_part_of_the_permittivity_33": {"linear": 4.93, "between fields of ±1 MV/cm": 4.93}, "with_the_ions_clamped": {"e33_C_per_m2": -0.81, "C33_GPa": 470}, "ions'_part_of_e33_C_per_m2": {"linear": 1.68, "between strains of ±0.5%": 1.68}}}}, "changes": {"from": "AlN, stress-free", "the wurtzite phase's static permittivity along c": {"r²SCAN+rVV10": 1.08, "r²SCAN": 1.14, "PBEsol": 1.07, "LDA": 0.89, "HSE06": 0.89, "methods_agree_on_the_sign": "yes"}, "the wurtzite phase's e33, in C/m²": {"r²SCAN+rVV10": -0.64, "r²SCAN": -0.65, "PBEsol": -0.75, "LDA": -0.73, "HSE06": -0.66, "methods_agree_on_the_sign": "yes"}, "the wurtzite phase's d33 with its plane clamped, in pm/V": {"r²SCAN+rVV10": -1.77, "r²SCAN": -1.79, "PBEsol": -2.27, "LDA": -2.21, "HSE06": -1.87, "methods_agree_on_the_sign": "yes"}, "the wurtzite phase's thickness coupling kt², in %": {"r²SCAN+rVV10": -4.8, "r²SCAN": -4.6, "PBEsol": -5.7, "LDA": -5.8, "HSE06": -5.0, "methods_agree_on_the_sign": "yes"}, "the wurtzite phase's C33, in GPa": {"r²SCAN+rVV10": 21, "r²SCAN": 17, "PBEsol": 28, "LDA": 37, "HSE06": 22, "methods_agree_on_the_sign": "yes"}}, "r²SCAN+rVV10_structure_of_the_wurtzite_phase": {"cell_A": [[9.491, 0.0, 0.0], [0.0, 10.959, 0.0], [0.0, 0.0, 10.29]], "fractional_positions": {"Ga": "0.9991 0.0002 0.0002; 0.1665 0.2508 0.9992; 0.0000 0.1674 0.2512; 0.1658 0.4173 0.2510; 0.9990 0.0002 0.5001; 0.0001 0.1686 0.7490; 0.9995 0.4997 0.9990; 0.1660 0.7496 0.0013; 0.1661 0.9160 0.2501; 0.9995 0.5002 0.5008; 0.1653 0.7495 0.4992; 0.9985 0.6653 0.7489; 0.1662 0.9165 0.7505; 0.3339 0.0001 0.0001; 0.5006 0.2506 0.0002; 0.3325 0.1673 0.2512; 0.5013 0.4174 0.2490; 0.3335 0.0007 0.5002; 0.5005 0.2495 0.4998; 0.3324 0.1680 0.7491; 0.5011 0.4178 0.7508; 0.3331 0.4992 0.9991; 0.5015 0.7488 0.9991; 0.3328 0.6665 0.2500; 0.5003 0.9165 0.2513; 0.3331 0.4989 0.5011; 0.5015 0.7502 0.5010; 0.3333 0.6660 0.7501; 0.5011 0.9161 0.7492; 0.6671 0.9996 0.0002; 0.8328 0.2516 0.9990; 0.6674 0.1662 0.2511; 0.8330 0.4181 0.2489; 0.8333 0.2501 0.5010; 0.6673 0.1665 0.7493; 0.8327 0.7488 0.0000; 0.6678 0.6660 0.2500; 0.8334 0.9152 0.2520; 0.6675 0.5011 0.5019; 0.8325 0.9151 0.7482", "Al": "0.1663 0.2506 0.5008; 0.1656 0.4163 0.7485; 0.9994 0.6664 0.2506; 0.6675 0.9991 0.4998; 0.8332 0.4178 0.7504; 0.6675 0.5007 0.9974; 0.8334 0.7498 0.4995; 0.6680 0.6660 0.7495", "N": "0.9992 0.0003 0.1897; 0.1663 0.2509 0.1879; 0.0035 0.1687 0.4410; 0.1660 0.4134 0.4404; 0.9995 0.0007 0.6890; 0.1666 0.2541 0.6852; 0.9996 0.1671 0.9381; 0.1662 0.4167 0.9330; 0.0002 0.5040 0.1893; 0.1624 0.7477 0.1911; 0.9956 0.6679 0.4359; 0.1665 0.9167 0.4388; 0.9996 0.4958 0.6912; 0.1659 0.7494 0.6881; 0.9998 0.6667 0.9376; 0.1664 0.9166 0.9396; 0.3333 0.9999 0.1895; 0.5003 0.2496 0.1896; 0.3291 0.1693 0.4408; 0.5014 0.4172 0.4387; 0.3333 0.0000 0.6891; 0.5005 0.2508 0.6887; 0.3335 0.1672 0.9382; 0.5040 0.4187 0.9403; 0.3330 0.4995 0.1884; 0.5005 0.7498 0.1887; 0.3338 0.6664 0.4394; 0.5035 0.9187 0.4409; 0.3297 0.4977 0.6907; 0.5041 0.7469 0.6907; 0.3329 0.6668 0.9392; 0.5004 0.9162 0.9382; 0.6675 0.9992 0.1890; 0.8335 0.2508 0.1885; 0.6674 0.1621 0.4406; 0.8325 0.4167 0.4378; 0.6670 0.0002 0.6837; 0.8328 0.2551 0.6905; 0.6667 0.1662 0.9383; 0.8297 0.4190 0.9353; 0.6670 0.5006 0.1821; 0.8373 0.7478 0.1897; 0.6706 0.6684 0.4394; 0.8298 0.9143 0.4424; 0.6709 0.5021 0.6918; 0.8297 0.7471 0.6845; 0.6673 0.6630 0.9345; 0.8329 0.9155 0.9376"}}, "run_times": ["one phase's search with PET-MAD, and its r²SCAN+rVV10 relaxations in our DFT code (96 atoms): 130 s on 4 vCPUs (AMD EPYC).", "one phase's search with PET-MAD, and its r²SCAN+rVV10 relaxations in our DFT code (96 atoms): 130 s on 8 vCPUs (Intel Xeon).", "r²SCAN+rVV10 relaxations and responses to fields and strains, for 1 phase, in our DFT code (96 atoms): 3,008 s on 8 vCPUs (AMD EPYC).", "the phases relaxed again in r²SCAN, in our DFT code, with steps from PET-MAD (96 atoms): 48 s on 4 vCPUs (AMD EPYC).", "r²SCAN relaxations and responses to fields and strains, for 1 phase, in our DFT code (96 atoms): 2,260 s on 8 vCPUs (AMD EPYC).", "the phases relaxed again in PBEsol, in our DFT code, with steps from PET-MAD (96 atoms): 33 s on 4 vCPUs (AMD EPYC).", "PBEsol relaxations and responses to fields and strains, for 1 phase, in our DFT code (96 atoms): 2,261 s on 8 vCPUs (AMD EPYC).", "the phases relaxed again in LDA, in our DFT code, with steps from PET-MAD (96 atoms): 42 s on 4 vCPUs (AMD EPYC).", "LDA relaxations and responses to fields and strains, for 1 phase, in our DFT code (96 atoms): 1,596 s on 8 vCPUs (AMD EPYC).", "HSE06 relaxations and responses to fields and strains, for 1 phase, in our DFT code (96 atoms): 169 s on one H200."]}